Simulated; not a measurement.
{"title": "Dissociative adsorption, on bare Mo(110): SiH₄ dissociates at its bond to H", "sort": "dissociative adsorption", "process": "Steps of this sort occur in chemical vapour and atomic layer deposition. These molecules and this surface are one of many combinations that were calculated for comparison, and need not be a working process.", "equation": "SiH₄ → SiH₃* + H*", "notation": "A star marks what is bound to the surface.", "surface": "bare Mo(110)", "molecules": ["SiH₄, silane"], "series": [{"series": "on several surfaces: SiH₄ dissociates at its bond to H", "what_changes": "the surface", "here": "bare Mo(110)"}, {"series": "on bare Mo(110): MH₄ dissociates at its bond to H", "what_changes": "the central atom M", "here": "Si"}, {"series": "on bare Mo(110): SiL₄ dissociates at its bond to L", "what_changes": "the ligand L", "here": "H"}, {"series": "on bare Mo(110): a precursor of Si dissociates at its bond to H", "what_changes": "the rest of the precursor", "here": "SiH₄"}, {"series": "on bare Mo(110): SiH₄ loses one H after another, the first as it arrives from the gas", "what_changes": "the number of ligands already lost", "here": 0}], "method": {"slab": "The slab was cut from the bulk crystal, with 4 atomic layers. The lowest 2 are held at the bulk's places. The cell has r²SCAN+rVV10's own lattice constants. For this record DFT relaxed all but the 32 held atoms of the slab's 64 (Mo₆₄), in a periodic cell of 10.89 by 10.89 Å at 109° (1.12 nm²) that is 25 Å high.", "dft": "Plane-wave PAW DFT in our DFT code, with a cutoff of 510 eV (around which the plane waves fade out), a 3×3 mesh of k-points centred on Γ, Gaussian smearing of 0.2 eV and a dipole correction. Each gas is one molecule in a box, at the same cutoff. Structures were converged on r²SCAN+rVV10's own forces, to 0.03 eV/Å unless a doubt says otherwise, by our optimiser, in which a learned potential only chooses the next point. Each energy is then a single point with a search for lower electronic states, magnetic ones included. The values in rev-vdW-DF2 and RPBE are such single points on r²SCAN+rVV10's structures, and not those methods' own minima or saddles. RPBE has no dispersion term, so can put a state that dispersion binds, as it does a large adsorbed molecule, far too high.", "search": "Paths were searched with the potential PET-MAD (PET-MAD-S 1.6, learned from r²SCAN without spin), with D3(BJ) added. From 6 choices of reacting atoms it relaxed 160 poses with the bonds half made, tried to climb from 32 of them to saddles, and drove the bonds from 20 other starts, and found 18 paths, repeats included. The choices were of these sorts: over one Mo atom; with the molecule's Si brought to a Mo atom bonded to ten Mo, and its H to a Mo atom bonded to ten Mo; with only the ligand brought to a Mo atom bonded to ten Mo. A second learned potential made 147 further searches for saddles and relaxed 200 poses of the adsorbed gas. 4 of the lowest paths were then tried in DFT. The record gives one that runs downhill from the gas if there is one, and otherwise the lowest, preferring those without side reactions. Each saddle has a negative curvature in DFT, and was followed down on both sides. A lower path, or another reaction altogether, may exist. Any barrier between the gas and the path's start wasn't searched for in DFT.", "zero_point_terms": "They are harmonic, from the vibrations of 6 atoms at and around the reacting bonds, with all the others held. Each is for r²SCAN+rVV10's own states, and needn't suit a method whose value is between others.", "warnings": "The optimiser's points go through the program's interface for dynamics, which can warn of a trajectory's energy whenever the search jumps to an unrelated structure. A real change of electronic state at a given structure shows against its single point, and is then listed as a doubt."}, "known_errors": ["This sort of step missed our check against measurements. Against 10 barriers from the gas to the dissociation of H₂, CH₄ and NH₃ on elemental metals, derived from experiments, r²SCAN+rVV10 was off by 0.34 eV on average (55% of their mean size), and too low in 9. Of 24 differences over 0.3 eV between those cases, r²SCAN+rVV10 had the right sign in 24, and was off by 0.26 eV (35%) on average. Most of the references are for a rigid face, where ours relaxes. That of H₂ on Ru is on the way in from the gas, where ours is a later saddle. No precursor was checked.", "In 97 random steps of this kind, searched with one potential, a second search with twice the tries found a path more than 0.1 eV lower, or one with no barrier, in 16, where barriers averaged 0.9 eV. Three slower ones hadn't ended, and neither search can find a mechanism that wasn't among its routes.", "On our structures, mostly of non-metals, VASP's single points repeated 133 of r²SCAN+rVV10's barriers to 0.008 eV on average (1% of their mean size), and 159 reaction energies to 0.012 eV (1%). A finer k-mesh moved such values by under 0.01 eV on average (under 1%), and by 0.17 eV at most.", "Energies are electronic ones, extrapolated to no smearing, with no zero-point, thermal or entropy terms and no spin–orbit coupling. They hold for this slab and coverage, and the slab's size wasn't varied for this case."], "reacting_bonds": {"site_and_mechanism": "with only the ligand brought to a Mo atom bonded to ten Mo", "bonds_to_break": ["Si65–H67"], "pairs_that_the_search_drew_together": ["H67–Mo52"]}, "outcome": "One saddle was found on the path.", "values": [{"quantity": "barrier", "definition": "The energy of the saddle less that of the path's start.", "eV": {"r²SCAN+rVV10": 0.0, "rev-vdW-DF2": 0.0, "RPBE": 0.01}, "agreement": "The slab's 2 methods with dispersion span 0.00 eV.", "zero_point_term_to_add_eV": {"r²SCAN+rVV10": -0.02}}, {"quantity": "saddle's energy from the gas", "definition": "The energy of the saddle less that of the reactants apart. It's negative where the saddle lies below the gas's level.", "eV": {"r²SCAN+rVV10": -2.78, "rev-vdW-DF2": -2.44, "RPBE": -1.81}, "agreement": "The slab's 2 methods with dispersion agree on the sign, and span 0.34 eV, or 12% of r²SCAN+rVV10's value. RPBE, without dispersion, has the same sign as r²SCAN+rVV10.", "zero_point_term_to_add_eV": {"r²SCAN+rVV10": -0.05}}, {"quantity": "reverse barrier", "definition": "The energy of the saddle less that of the path's end.", "eV": {"r²SCAN+rVV10": 0.38, "rev-vdW-DF2": 0.35, "RPBE": 0.33}, "agreement": "The slab's 2 methods with dispersion span 0.03 eV, or 8% of r²SCAN+rVV10's value.", "zero_point_term_to_add_eV": {"r²SCAN+rVV10": -0.02}}, {"quantity": "adsorption energy", "definition": "The energy of the path's start less that of the reactants apart. It's negative where the gas binds, before it reacts. Only places near the reacting sites were searched.", "eV": {"r²SCAN+rVV10": -2.78, "rev-vdW-DF2": -2.44, "RPBE": -1.81}, "agreement": "The slab's 2 methods with dispersion agree on the sign, and span 0.34 eV, or 12% of r²SCAN+rVV10's value. RPBE, without dispersion, has the same sign as r²SCAN+rVV10.", "zero_point_term_to_add_eV": {"r²SCAN+rVV10": -0.02}}, {"quantity": "reaction energy", "definition": "The energy of the path's end less that of the reactants apart. It's negative where the step releases energy. The product is the minimum in which this path ends, and may not be the lowest.", "eV": {"r²SCAN+rVV10": -3.16, "rev-vdW-DF2": -2.79, "RPBE": -2.14}, "agreement": "The slab's 2 methods with dispersion agree on the sign, and span 0.37 eV, or 12% of r²SCAN+rVV10's value. RPBE, without dispersion, has the same sign as r²SCAN+rVV10.", "zero_point_term_to_add_eV": {"r²SCAN+rVV10": -0.03}}, {"quantity": "reaction energy to the lowest product found", "definition": "The same equation's energy, to the lowest product of a separate search over sites and conformers, which a learned potential proposed and DFT relaxed. No path to that product was calculated. This case's series take this value. Its route or site, before it relaxed: with only the ligand brought to a Mo atom bonded to ten Mo. In it Si65 is bonded to H68, H69, H66, Mo51, Mo56 and Mo52; H67 is bonded to Mo52, Mo64 and Mo49.", "eV": {"r²SCAN+rVV10": -3.23, "rev-vdW-DF2": -2.85, "RPBE": -2.21}, "agreement": "The slab's 2 methods with dispersion agree on the sign, and span 0.38 eV, or 12% of r²SCAN+rVV10's value. RPBE, without dispersion, has the same sign as r²SCAN+rVV10."}], "rate_constants": {"about": "log₁₀ of rates in s⁻¹ over one saddle at one site, by harmonic transition-state theory. Each takes its method's energies, and r²SCAN+rVV10's quantum vibrations of the atoms that the zero-point terms cover, with those under 50 cm⁻¹ raised to that. The spread is that of the methods with dispersion. It isn't the whole error, since tunnelling, other paths, anharmonic motion and the other atoms' entropy are left out. None is given where a barrier is too low for the theory, or from a molecule that the method binds by under 3kT. They haven't been checked against measurements, and aren't rates of growth or etching.", "tables": [{"of": "Backwards from the path's end over the saddle.", "rates": [{"celsius": 100, "log10_per_second": {"r²SCAN+rVV10": 7.8, "rev-vdW-DF2": 8.2, "RPBE": 8.6}, "spread_in_decades": 0.4}, {"celsius": 200, "log10_per_second": {"r²SCAN+rVV10": 8.9, "rev-vdW-DF2": 9.3, "RPBE": 9.5}, "spread_in_decades": 0.4}, {"celsius": 300, "log10_per_second": {"r²SCAN+rVV10": 9.7, "rev-vdW-DF2": 9.9, "RPBE": 10.1}, "spread_in_decades": 0.2}, {"celsius": 400, "log10_per_second": {"r²SCAN+rVV10": 10.2, "rev-vdW-DF2": 10.4, "RPBE": 10.6}, "spread_in_decades": 0.2}]}]}, "notes": ["In the potential, 18 of the 18 paths that were found reached the product with no saddle."], "states": {"about": "All of these are r²SCAN+rVV10's, unless a key names another method. An atom's number is its place in the cell, and a bonded neighbour is any atom within about 1.3 times the sum of the covalent radii, which at a saddle can be a mere contact. Energies count from the surface before the step, with any arriving gas far away. An imaginary wavenumber is from DFT's curvature along a direction that the optimiser's model gave, so its size is a lower limit. Stiff vibrations are the harmonic ones above 1300 cm⁻¹, of the atoms around the reacting bonds alone. Where a molecule has no bound empty level, its LUMO is a state of its box. A d band's centre is taken from 10 eV below the Fermi level to 5 eV above. The dipole is the whole cell's, and is positive where its positive end is on top.", "in_order": [{"state": "the surface before the step", "is": "a minimum", "bonded_neighbours_Å": {"Mo52": "10 Mo at 2.65 to 3.14"}, "bader_charges_e": {"Mo52": -0.07}, "work_function_eV": 4.74, "d_band_centres_from_the_fermi_level_eV": {"Mo52": -0.34}, "dipole_e_Å": 0.08}, {"state": "the arriving gas", "is": "a molecule of SiH₄", "lengths_Å": {"Si65–H67": 1.48}, "stiff_vibrations_per_cm": [2237, 2242, 2242, 2244], "bonded_neighbours_Å": {"Si65": "H66 1.48, H68 1.48, H67 1.48, H69 1.48", "H67": "Si65 1.48"}, "bader_charges_e": {"Si65": 2.77, "H67": -0.69}, "homo_lumo_gap_eV": {"r²SCAN+rVV10": 8.81}}, {"state": "the path's start", "is": "a minimum", "energy_eV": -2.78, "lengths_Å": {"Si65–H67": 1.76, "H67–Mo52": 1.81}, "stiff_vibrations_per_cm": [1438, 1577, 1606, 2216], "bonded_neighbours_Å": {"Mo52": "H67 1.81, Si65 2.50, 10 Mo at 2.70 to 3.20", "Si65": "H69 1.48, H68 1.70, H66 1.74, H67 1.76, Mo52 2.50, Mo53 2.51, Mo49 2.61", "H67": "Si65 1.76, Mo52 1.81"}, "bader_charges_e": {"Mo52": 0.15, "Si65": 1.6, "H67": -0.54, "sum over the atoms from the gas": -0.73}, "work_function_eV": 4.61, "dipole_e_Å": 0.14, "other_bonds_since_the_reactants": "Mo49–Si65, Mo49–H68, Mo52–Si65, Mo53–Si65 and Mo53–H66 formed"}, {"state": "the saddle", "is": "a saddle", "energy_eV": -2.78, "lengths_Å": {"Si65–H67": 1.85, "H67–Mo52": 1.8}, "imaginary_wavenumber_per_cm": 203, "stiff_vibrations_per_cm": [1441, 1543, 1630, 2217], "bonded_neighbours_Å": {"Mo52": "H67 1.80, Si65 2.48, 10 Mo at 2.70 to 3.20", "Si65": "H69 1.48, H68 1.70, H66 1.71, H67 1.85, Mo52 2.48, Mo53 2.52, Mo49 2.60", "H67": "Mo52 1.80, Si65 1.85"}, "bader_charges_e": {"Mo52": 0.14, "Si65": 1.53, "H67": -0.46, "sum over the atoms from the gas": -0.75}, "work_function_eV": 4.61, "dipole_e_Å": 0.14, "other_bonds_since_the_reactants": "Mo49–Si65, Mo49–H68, Mo52–Si65, Mo53–Si65 and Mo53–H66 formed"}, {"state": "the path's end", "is": "a minimum", "energy_eV": -3.16, "lengths_Å": {"Si65–H67": 3.23, "H67–Mo52": 1.98}, "stiff_vibrations_per_cm": [1469, 1483, 2192], "bonded_neighbours_Å": {"Mo52": "H67 1.98, Si65 2.50, 10 Mo at 2.71 to 3.19", "Si65": "H69 1.49, H66 1.67, H68 1.71, Mo52 2.50, Mo53 2.53, Mo49 2.57", "H67": "Mo64 1.95, Mo52 1.98, Mo63 2.02"}, "bader_charges_e": {"Mo52": 0.17, "Si65": 1.3, "H67": -0.48, "sum over the atoms from the gas": -1.02}, "work_function_eV": 4.64, "dipole_e_Å": 0.12, "other_bonds_since_the_reactants": "Mo49–Si65, Mo49–H68, Mo52–Si65, Mo53–Si65, Mo53–H66, Mo63–H67 and Mo64–H67 formed"}]}, "structures": {"about": "Positions in Å of the reacting groups and the atoms that hold them, with the vacuum along +z. The slab is periodic in its plane, so two bonded atoms may be printed a cell apart. The minima and saddles are r²SCAN+rVV10's.", "the path's start": "Mo49 3.55 5.19 12.64; Mo52 4.54 2.53 12.63; Mo53 6.39 5.14 12.64; Mo63 2.73 -0.01 12.58; Mo64 1.80 2.57 12.58; Si65 5.04 4.12 14.49; H66 6.18 5.43 14.41; H67 4.15 2.62 14.40; H68 3.67 5.12 14.50; H69 5.17 4.02 15.97", "the saddle": "Mo49 3.55 5.20 12.63; Mo52 4.53 2.52 12.64; Mo53 6.38 5.13 12.63; Mo63 2.73 -0.01 12.57; Mo64 1.80 2.58 12.59; Si65 5.01 4.10 14.49; H66 6.21 5.34 14.44; H67 3.88 2.65 14.31; H68 3.66 5.13 14.49; H69 5.10 3.96 15.96", "the path's end": "Mo49 3.56 5.19 12.67; Mo52 4.54 2.53 12.63; Mo53 6.39 5.14 12.61; Mo63 2.75 0.00 12.59; Mo64 1.78 2.59 12.60; Si65 5.03 4.13 14.49; H66 6.28 5.24 14.46; H67 3.11 1.66 13.68; H68 3.72 5.24 14.51; H69 5.05 3.95 15.97"}, "run_times": ["search for the step's paths with the learned potential PET-MAD and D3(BJ) (69 atoms): 638 s on 16 vCPUs (Intel Xeon).", "first guesses at the step's saddles with the learned potential PET-MAD and D3(BJ) (69 atoms): 258 s on 16 vCPUs (AMD EPYC).", "searches for saddles and their ends with a learned potential, and not DFT, 3 runs (69 atoms): 15 to 24 s each on one shared H100.", "turning groups about their bonds, with no energies: 2 s on 4 vCPUs (AMD EPYC).", "relaxations with a learned potential, and not DFT, 2 runs (69 atoms): 26 to 33 s each on one shared H100.", "checks of the proposed structures with the learned potential PET-MAD and D3(BJ), 2 runs (69 atoms): 10 to 87 s each on 8 vCPUs (AMD EPYC).", "r²SCAN+rVV10 relaxation in our DFT code, with the learned potential PET-MAD choosing the steps, 6 runs (64 to 69 atoms): 136 to 306 s each on 16 vCPUs (AMD EPYC).", "r²SCAN+rVV10 single point in our DFT code, with a search for lower electronic states, 9 runs (64 to 69 atoms): 494 to 821 s each on 16 vCPUs (AMD EPYC).", "r²SCAN+rVV10 relaxation of a molecule in our DFT code, with the learned potential PET-MAD choosing the steps (5 atoms): 16 s on 8 vCPUs (AMD EPYC).", "r²SCAN+rVV10 single point of a molecule in our DFT code, with a search for lower electronic states (5 atoms): 19 s on 8 vCPUs (AMD EPYC).", "r²SCAN+rVV10 search for saddles and their ends in our DFT code, with the learned potential PET-MAD choosing the steps (69 atoms): 3,676 s on 16 vCPUs (AMD EPYC).", "search for the lowest product with the learned potential PET-MAD and D3(BJ) (69 atoms): 162 s on 16 vCPUs (AMD EPYC).", "rev-vdW-DF2 single point in our DFT code, with a search for lower electronic states, 2 runs (64 to 69 atoms): 246 to 356 s each on 16 vCPUs (AMD EPYC).", "RPBE single point in our DFT code, with a search for lower electronic states, 2 runs (64 to 69 atoms): 235 to 324 s each on 16 vCPUs (AMD EPYC).", "rev-vdW-DF2 single point of a molecule in our DFT code, with a search for lower electronic states (5 atoms): 16 s on 8 vCPUs (AMD EPYC).", "RPBE single point of a molecule in our DFT code, with a search for lower electronic states (5 atoms): 9 s on 8 vCPUs (AMD EPYC).", "rev-vdW-DF2 single points on 3 structures in our DFT code, with a search for lower electronic states (69 atoms): 1,272 s on 16 vCPUs (AMD EPYC).", "RPBE single points on 3 structures in our DFT code, with a search for lower electronic states (69 atoms): 1,174 s on 16 vCPUs (AMD EPYC).", "r²SCAN+rVV10 force constants by finite differences in our DFT code, 4 runs (64 to 69 atoms): 239 to 1,312 s each on 16 vCPUs (AMD EPYC, Intel Xeon).", "r²SCAN+rVV10 force constants by finite differences in our DFT code (5 atoms): 67 s on 8 vCPUs (AMD EPYC)."]}